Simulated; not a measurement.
{"property": "formation energy and charge levels of a defect in a 2D semiconductor or insulator", "host": "monolayer WSe₂ (2H) under 4% biaxial tension", "formula": "WSe2", "defect": "an adatom of K", "symbol": "K_ad", "series": ["Adatoms on monolayer WSe₂ under 4% biaxial tension, with what is put in changing", "K_ad in monolayer WSe₂, with the biaxial strain changing"], "method": "Plane-wave PAW DFT in our DFT code, on a free-standing monolayer that repeats only in its plane, with no symmetry and no vibrations. r²SCAN+rVV10 made 68 rough relaxations in a cell of 48 sites at one k-point, from different sites, remade bonds, random moves and net spins, and from the lowest neutral shapes among 120 relaxations in a learned potential. The search had no starts from the learned potential PET-MAD. In 3,051 other cases its starts gave a neutral form over 0.1 eV (4% of a typical gap) below the other first starts' in 1.0%, and such a form of another defect in 2.4%. That test covered only neutral states. r²SCAN+rVV10 relaxed the lowest few at each charge in the main cell of 108 sites at Γ, and HSE06, which has no dispersion here, relaxed the lowest few of those, and each charge's shape at the next. r²SCAN+rVV10 also tried HSE06's lowest. rev-vdW-DF2 relaxed only r²SCAN+rVV10's lowest, or failing that HSE06's. Each of these three functionals has its own lattice, which is strained and held. Forces were brought under 0.025 eV/Å. The charges from −2 to +2 were tried. The screened hybrid is a single point on HSE06's structure. It is r²SCAN with a share of exact exchange that follows the sheet's calculated screening, from 6% at short range to 100% at long range. Spin–orbit coupling is only in the values that name it, which are single points with any moment along the normal. Each listed charge's lowest state in the main cell was tested by our DFT code's search for lower electronic states. A charged cell is corrected to a lone defect by our own form of the dielectric-slab correction (after Komsa and others, Phys. Rev. X 4, 031044), with r²SCAN+rVV10's static polarisabilities and the far atoms' potentials.", "lab_check_and_known_error": "This kind missed its lab check for levels, sites and ionisation energies, and passed it for the type of doping. The levels were measured by tunnelling in Mo and W dichalcogenides on substrates, while these sheets are free, and are themselves uncertain by 0.1 to 0.35 eV. With spin–orbit shifts added, HSE06's one-electron levels missed 21 measured depths by 0.30 eV on average (14% of the gap, against a mark of 10%), mostly by being shallower, and ordered 87% of clearly different pairs rightly. Its charge transition levels missed 12 by 0.29 eV (15%), the screened hybrid's by 0.27 (14%), and both ordered only 55% rightly. HSE06 had the measured type of doping in 24 of 26 cases, and the site, shape or spin in 10 of 14, some of them measured on thicker crystals, and two hosts' ionisation energies missed by 3% on average. Before doubtful measurements were set aside those were 25 of 29, 10 of 15 and, for three hosts, 6%. No formation energy was checked against a measurement. In r²SCAN+rVV10, and mostly in Mo and W dichalcogenides, a cell about twice as large moved formation energies and levels by 0.02 eV on average (under 1% of the mean energy or gap), though a shallow carrier's can move by 0.2. In that functional VASP repeated 49 formation energies to 0.02 eV on average (0.7% of their mean size), and 99 levels to under 0.01 eV (0.3% of the gap). In 59 cases from across this kind, a search with three times the starts found an HSE06 state that was over 0.1 eV lower (4% of a typical gap) at 10 of 195 charges, by up to 0.85 eV, though at none in a Mo or W dichalcogenide.", "definitions": "A defect counts as named while its guests stay near their sites and no other atom leaves its own by most of a bond. Other defects of the same atoms, such as swaps, weren't searched in full. Charge transition levels are thermodynamic, between the lowest shapes and spins found at each charge, and include the weakly screened energy of charging a sheet in vacuum. Of the band gaps, only the screened hybrid's and G₀W₀'s have that energy too, so a level just beyond another method's edge (a negative depth) can be inside a free sheet's gap. The screened hybrid's depths can be a few tenths of an eV too large, as its gap is mostly wider than G₀W₀'s and lacks spin–orbit coupling. A substrate or a dielectric would narrow the gap, and make donors and acceptors shallower. A carrier spreads over the cell if its mean weight on the outer half of the atoms is over 60% of that on all. A charge that is only such a carrier isn't counted, and a method that doesn't hold a charge has no value for its levels. A defect that is positive at mid-gap acts as a donor, and one that is negative as an acceptor, while a neutral one may still be a deep trap. There two charges are given where a level lies within 0.1 eV, and a neutral defect's spread carrier counts as given up. The screening length is 2π times the in-plane polarisability. One-electron levels are Kohn–Sham eigenvalues above that method's valence band, aligned by the far atoms with no charge correction. They're among the ten bands on either side of the last filled one, less those that spread over the cell. Without spin or spin–orbit coupling each holds two electrons. HSE06's solid reservoirs have r²SCAN+rVV10's cells, which are scaled to its own minimum unless they hold layers, chains or molecules. In a limit that is rich in one of the host's elements, the monolayer sets the other's, and no further compound is considered. A method in which the monolayer is unstable against its elements has no such limits. Heights count from the bent sheet, and nearest atoms are in Å from the defect's middle, with z along the normal. Moments are Hirshfeld's. A small v is a vacancy.", "notes": ["At the charge +2, r²SCAN+rVV10 didn't hold a further hole at the defect.", "At the charge -1, r²SCAN+rVV10 didn't hold a further electron at the defect.", "At the charge -2, r²SCAN+rVV10 didn't hold a further electron at the defect."], "host_values": {"lattice_constants_Å": {"HSE06": [3.419], "r²SCAN+rVV10": [3.431], "rev-vdW-DF2": [3.437]}, "bonds_in_HSE06_Å": {"W–Se": [2.55]}, "band_gap_eV": {"HSE06": 1.49, "screened hybrid": 1.95, "r²SCAN+rVV10": 1.12, "rev-vdW-DF2": 1.09, "r²SCAN+rVV10 with spin–orbit coupling": 0.96}, "valence_band_from_the_vacuum_eV": {"HSE06": -5.59, "screened hybrid": -5.85, "r²SCAN+rVV10": -5.4, "rev-vdW-DF2": -5.42, "r²SCAN+rVV10 with spin–orbit coupling": -5.26}, "static_screening_length_in_r²SCAN+rVV10_Å": 47.7, "formation_energy_eV_per_formula_unit": {"HSE06": -1.8, "r²SCAN+rVV10": -1.48, "rev-vdW-DF2": -1.35}}, "formation_energy_when_neutral_eV": {"caution": "Some of these results are doubtful; see the notes after them.", "from bcc K": {"HSE06": -0.78, "r²SCAN+rVV10": -1.08, "rev-vdW-DF2": -0.84}, "notes_on_the_results": {"caution": ["A carrier spreads over the cell, so this value depends on the cell's size. In r²SCAN+rVV10 it moves by +0.30 eV from Γ to the zone's boundary."]}}, "energy_released_as_the_free_neutral_atom_joins_the_sheet_eV": {"HSE06": 1.62, "r²SCAN+rVV10": 1.99, "rev-vdW-DF2": 1.67}, "charge_with_the_Fermi_level_at_mid_gap": {"HSE06": "+1", "screened hybrid": "+1", "r²SCAN+rVV10": "+1", "rev-vdW-DF2": "+1"}, "charges_stable_within_the_gap": {"HSE06": [1, 0], "screened hybrid": [1, 0]}, "charge_transition_levels": [{"transition": "(+1/0)", "caution": "Some of these results are doubtful; see the notes after them.", "from_the_vacuum_eV": {"HSE06": -4.51, "screened hybrid": -4.54, "r²SCAN+rVV10": -4.63, "rev-vdW-DF2": -4.65, "r²SCAN+rVV10 with spin–orbit coupling": -4.63}, "above_the_valence_band_eV": {"HSE06": 1.08, "screened hybrid": 1.3, "r²SCAN+rVV10": 0.78, "rev-vdW-DF2": 0.77, "r²SCAN+rVV10 with spin–orbit coupling": 0.63}, "below_the_conduction_band_eV": {"HSE06": 0.4, "screened hybrid": 0.65, "r²SCAN+rVV10": 0.34, "rev-vdW-DF2": 0.32, "r²SCAN+rVV10 with spin–orbit coupling": 0.33}, "notes_on_the_results": {"caution": ["A carrier spreads over the cell, so this is a shallow, band-like level whose depth is mostly set by the cell's size, above all in the screened hybrid. In r²SCAN+rVV10 it moves by +0.30 eV from Γ to the zone's boundary."]}}], "agreement_of_the_methods": "HSE06, r²SCAN+rVV10 and rev-vdW-DF2 agree on the sign of the formation energy from the elements, and span 0.30 eV, or 28% of the largest. HSE06, screened hybrid, r²SCAN+rVV10 and rev-vdW-DF2 agree on its charge at mid-gap. From the vacuum, the 4 functionals' (+1/0) levels span 0.14 eV, or 9% of HSE06's gap.", "states": [{"charge": 1, "method": "HSE06", "net_spin_μB": 0, "structure": "One K lies 2.68 Å beyond the sheet's outer plane of atoms, in line with a site of W along the normal, with 3 Se at 3.35 Å and 1 W at 4.29 Å.", "Bader_charges_e": ["K +0.91"], "one_electron_levels_in_the_gap_eV": {"HSE06": [], "r²SCAN+rVV10 with spin–orbit coupling": []}, "charge_correction_eV": 1.01, "nearest_atoms": ["K 0.00 0.00 4.31", "Se 1.72 -0.99 1.62", "Se -1.73 -0.99 1.62", "Se 0.00 1.99 1.62", "W 0.00 0.00 0.02"], "next_states_found": [{"higher_by_eV": {"HSE06": 0.03}, "net_spin_μB": 0, "structure": "One K lies 2.71 Å beyond the sheet's outer plane of atoms, in a hollow, with 3 Se at 3.37 Å."}]}, {"charge": 0, "method": "HSE06", "net_spin_μB": 1, "structure": "One K lies 2.53 Å beyond the sheet's outer plane of atoms, in line with a site of W along the normal, with 3 Se at 3.24 Å and 1 W at 4.15 Å.", "largest_moments_μB": ["W 0.12", "W 0.08", "W 0.08", "W 0.08", "W 0.08", "W 0.08", "W 0.08"], "Bader_charges_e": ["K +0.89"], "electrons_spread_over_the_cell": 1, "one_electron_levels_in_the_gap_eV": {"HSE06": [], "r²SCAN+rVV10 with spin–orbit coupling": []}, "nearest_atoms": ["K 0.00 0.00 4.16", "Se -1.73 -1.00 1.60", "Se 1.73 -1.00 1.60", "Se 0.00 2.00 1.60", "W 0.00 0.00 0.01"], "next_states_found": [{"higher_by_eV": {"HSE06": 0.03}, "net_spin_μB": 1, "structure": "One K lies 2.55 Å beyond the sheet's outer plane of atoms, in a hollow, with 3 Se at 3.25 Å."}]}], "lowest_neutral_shapes_of_the_search": [{"method": "r²SCAN+rVV10, roughly, in the small cell", "above_the_lowest_eV": 0.0, "net_spin_μB": 1, "structure": "One K lies 2.45 Å beyond the sheet's outer plane of atoms, in line with a site of W along the normal, with 3 Se at 3.19 Å and 1 W at 4.07 Å."}, {"method": "r²SCAN+rVV10, roughly, in the small cell", "above_the_lowest_eV": 0.03, "net_spin_μB": 1, "structure": "One K lies 2.46 Å beyond the sheet's outer plane of atoms, in a hollow, with 3 Se at 3.20 Å."}], "run_times": ["r²SCAN+rVV10 single point in our DFT code (48 atoms): 34 s on 4 vCPUs (Intel Xeon).", "r²SCAN+rVV10 rough relaxations of the search, up to eight in turn, in our DFT code, 14 runs (49 atoms): 55 to 7,954 s each on 4 vCPUs (AMD EPYC 9755).", "relaxations with a learned potential, and not DFT (49 atoms): 2 s on one shared H100.", "r²SCAN+rVV10 single point in our DFT code, 4 runs (108 to 109 atoms): 76 to 379 s each on 16 vCPUs (AMD EPYC 9755, Intel Xeon, Intel Xeon 6975P-C).", "r²SCAN+rVV10 relaxation in our DFT code, 8 runs (109 atoms): 99 to 2,377 s each on 16 vCPUs (AMD EPYC 9755).", "HSE06 single point in our DFT code (108 atoms): 291 s on 16 vCPUs (AMD EPYC 9755).", "HSE06 relaxation in our DFT code, 4 runs (109 atoms): 12 to 29 s each on one H100.", "HSE06 search for a lower electronic state in our DFT code, 4 runs (109 atoms): 52 to 116 s each on one H100.", "r²SCAN+rVV10 search for a lower electronic state in our DFT code, 4 runs (109 atoms): 765 to 1,541 s each on 16 vCPUs (AMD EPYC 9755, Intel Xeon 6975P-C).", "screened hybrid single point in our DFT code (108 atoms): 25 s on one H100.", "screened hybrid single point with a search for a lower electronic state in our DFT code, 2 runs (109 atoms): 52 to 298 s each on one H100.", "rev-vdW-DF2 single point in our DFT code (108 atoms): 64 s on 16 vCPUs (Intel Xeon).", "rev-vdW-DF2 relaxation with a search for a lower electronic state in our DFT code, 2 runs (109 atoms): 115 to 373 s each on 16 vCPUs (AMD EPYC 9755).", "r²SCAN+rVV10 spin–orbit single point in our DFT code (108 atoms): 15 s on one H100.", "r²SCAN+rVV10 spin–orbit single point with a search for a lower electronic state in our DFT code, 2 runs (109 atoms): 30 to 146 s each on one H100."]}